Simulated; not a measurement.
{"step": "CH2CCCHCHCH* → CH2CCCHCHC* + H*", "face": "IrAl(110)", "about": "Part of a network of reactions for the thermal atomic layer deposition of IrAl on itself. The slab was cut from the crystal at rev-vdW-DF2's lattice (a = 3.006 Å), and is 6.5 Å thick, with its lowest 50% of atoms held and Al and Ir outermost. In rev-vdW-DF2 it had the lowest surface energy, by only 1 to 3%, of 8 endings of 5 low-index faces that aren't polar, each in its smallest cell, at chemical potentials midway between those of the film's equilibria with its two neighbouring solids. In rev-vdW-DF2's tests of this slab with Cl, CO and an adatom, a finer k-mesh than the energies' moved an energy of adsorption by up to 0.04 eV (2.2%), a wider cell (where the site was the same) by 0.02 eV (1.0%), and more held layers by 0.08 eV (4.1%), where the percentages are of those energies' mean size.", "method": "Plane-wave PAW DFT in our DFT code. rev-vdW-DF2 made the structures and vibrations, from starts that learned potentials proposed, and r²SCAN+rVV10, optB88-vdW and RPBE are single points on those structures. optB88-vdW is close kin to rev-vdW-DF2, so their agreement shows little, and RPBE has no dispersion, so it binds large fragments too weakly. A star marks what is adsorbed. Each fragment is alone in its cell on a clean face, where a film that grows is crowded and rough. Energies are electronic, with no zero-point energy unless they say so. The slab is Al32Ir32, with its lowest 32 atoms held, in a cell of 1.02 nm² by 22.5 Å, with a dipole correction. Its k-mesh is 2×2 shifted for structures and 3×3 for energies, which are extrapolated from a Gaussian smearing of 0.2 eV. Each energy had a search for lower electronic states. rev-vdW-DF2's also tested for a magnet, and the other methods have spin only where it found one. Wavenumbers are with the slab held still, so by the reduced mass the stretch of a bond to one of its atoms is too low, by up to about half where that atom is much the lighter. Reactants and products are each at their lowest found, and apart, from runs that aren't among those timed here. Atoms count as bonded within 1.22 times the sum of their covalent radii plus 0.1 Å, and hollows of different stacking aren't told apart.", "search": "The learned potential PET-MAD began 18 scans and 40 guesses with the bonds half made, and refined the lowest, which it also tried at 24 other places. Another learned potential climbed from 32 copies of the lowest tops. DFT tried 4 of the lowest paths, and a lower one may exist. Moves between sites and conformers are taken to be faster than the step. One calculator jumped between all these structures, which is the likely cause of any warning on its trajectory's energy.", "known_errors": ["Against 15 barriers of small molecules on Ru, Rh, Ir and NiAl, derived from measurements (three are those of functionals that match molecular beams, one of them RPBE), the mean absolute error was 0.41 eV (46% of the mean size) in rev-vdW-DF2, 0.50 (55%) in r²SCAN+rVV10, 0.35 (39%) in optB88-vdW and 0.16 (18%) in RPBE. On average rev-vdW-DF2 put the 7 from the gas 0.56 eV (77%) too low, the 5 splittings on the surface 0.29 eV (31%) too low and the 3 recombinations 0.28 eV (22%) too high. In rev-vdW-DF2, 29 differences between them of over 0.2 eV (0.87 on average) were 58% off, and 86% had the right sign. So rev-vdW-DF2 missed our pass mark (0.2 eV and 25%, with differences under 50% off and 85% right in sign). RPBE met it. Trends between faces are barely tested. No measured case had a halogen, a precursor or a large ligand, or was on Mo or a silicide.", "A random 162 steps were searched again on PET-MAD alone, about three times as hard and from another seed. In rev-vdW-DF2 its top was over 0.1 eV lower (about 14% of a typical barrier) in 24, and that much higher in 11. Only 10 of the lower ones were converged saddles that lead to the products, and those were at most 0.5 eV lower.", "As a test of the program alone, VASP made r²SCAN+rVV10 single points on the same structures for 1099 steps of smaller fragments without spin. Its barriers differed from our DFT code's by a mean 0.004 eV (0.6% of their mean size), and by at most 0.03."], "outcome": "The top is a saddle that was converged on DFT's forces, with a negative curvature along its mode. DFT relaxations from its two sides gave the structures before and after it. Those could stop at 0.05 eV/Å, so either may be a shelf and no true minimum.", "top_above_the_reactants_eV": {"rev-vdW-DF2": 0.87, "r²SCAN+rVV10": 1.01, "optB88-vdW": 0.86, "RPBE": 0.83, "range": "0.18 eV, 20% of their mean size (0.15 eV without RPBE)"}, "reaction_energy_eV": {"rev-vdW-DF2": 0.03, "r²SCAN+rVV10": 0.13, "optB88-vdW": -0.02, "RPBE": 0.11, "range": "0.15 eV, of values near zero (0.15 eV without RPBE)", "signs": "too near zero to tell"}, "rates": {"about": "By transition-state theory, at kT/h over the highest in free energy of the top and the two sides, with no tunnelling, diffusion or count of equivalent paths. Where two fragments meet, a constant is per site, and is to be multiplied by both coverages. The adsorbate's atoms vibrate harmonically on a rigid slab, with imaginary modes and those under 50 cm⁻¹ raised to that, which understates the entropy of what is loosely bound.", "°C": [200, 300, 400], "forward": {"rev-vdW-DF2_zero_point_change_to_the_top_eV": -0.12, "rev-vdW-DF2_prefactor_over_the_top_at_300_°C_per_s": "1.4e+13", "log10_rate_constant_per_s": {"rev-vdW-DF2": [5.1, 6.5, 7.5], "r²SCAN+rVV10": [3.6, 5.3, 6.5], "optB88-vdW": [5.2, 6.6, 7.7], "RPBE": [5.5, 6.9, 7.9], "range": [1.9, 1.6, 1.4], "range_without_RPBE": [1.6, 1.3, 1.2]}}, "backward": {"rev-vdW-DF2_zero_point_change_to_the_top_eV": -0.01, "rev-vdW-DF2_prefactor_over_the_top_at_300_°C_per_s": "7.1e+12", "log10_rate_constant_per_s": {"rev-vdW-DF2": [3.9, 5.5, 6.6], "r²SCAN+rVV10": [3.5, 5.1, 6.3], "optB88-vdW": [3.6, 5.2, 6.4], "RPBE": [5.3, 6.6, 7.5], "range": [1.8, 1.5, 1.2], "range_without_RPBE": [0.4, 0.4, 0.3]}}}, "in_rev-vdW-DF2": {"apart": {"CH2CCCHCHCH*": "C to 1 Ir (×3); C to 2 Al and 1 Ir (×2)", "CH2CCCHCHC*": "C to 1 Al and 2 Ir; C to 1 Ir (×2); C to 1 Al and 1 Ir", "H*": "H to 1 Ir"}, "along_the_path": {"before": {"eV_against_the_top_on_the_structures_mesh": 0.0, "parting_C1–H2_Å": 1.28, "bonded": "C to 1 Al and 2 Ir; H to 1 Ir; C to 1 Al and 1 Ir; C to 1 Ir"}, "top": {"eV_against_the_top_on_the_structures_mesh": 0.0, "parting_C1–H2_Å": 1.34, "bonded": "C to 1 Al and 2 Ir; H to 1 Ir; C to 1 Al and 1 Ir; C to 1 Ir"}, "after": {"eV_against_the_top_on_the_structures_mesh": -0.56, "parting_C1–H2_Å": 2.4, "bonded": "C to 1 Al and 2 Ir; H to 1 Ir; C to 1 Ir (×2)"}}, "at_the_top": {"bonds_to_the_slab_Å": {"C1–Ir(s)": [2.09, 2.1], "C1–Al(s)": [2.16], "H2–Ir(s)": [1.73], "C7–Ir(s)": [2.1], "C7–Al(s)": [2.43], "C8–Ir(s)": [2.08]}, "own_bonds_Å": {"C1–H2": 1.34, "C1–C3": 1.4, "C3–C5": 1.41, "C5–C7": 1.4, "C7–C8": 1.45, "C8–C9": 1.35}, "bader_charge_e": -1.15, "bader_charges_e": {"C1": -0.68, "C3": -0.02, "C5": -0.01, "C7": -0.34, "C8": -0.21, "C9": -0.06}, "work_function_eV": {"clean": 5.22, "with_it": 4.53}, "d_band_centre_of_the_bonded_atoms_when_clean_eV": -1.69, "largest_move_of_a_slab_atom_Å": 0.3, "wavenumbers_cm-1": "39i 57 125 218 241 308 334 372 438 450 462 525 623 652 695 743 796 837 877 979 1054 1107 1189 1255 1372 1395 1444 1522 1816 3015 3063 3078 3118", "structure_Å": "C1 0.00 0.00 1.27; H2 1.20 0.51 1.55; C3 -0.72 0.06 2.47; H4 -0.61 0.90 3.16; C5 -1.53 -1.06 2.72; H6 -2.14 -1.15 3.62; C7 -1.49 -2.05 1.74; C8 -2.17 -3.34 1.78; C9 -2.62 -3.94 2.91; H10 -2.45 -3.49 3.89; H11 -3.13 -4.91 2.88; Al(s) -1.41 0.98 -0.04; Ir(s) 1.33 0.77 -0.15; Ir(s) -0.35 -1.66 0.03; Al(s) -3.07 -1.54 -0.03; Ir(s) -2.08 -4.04 -0.17"}}, "run_times": ["a search for a fragment's poses with the learned potential PET-MAD (75 atoms): 560 s on 16 vCPUs (Intel Xeon).", "a search for a step's saddles with the learned potential PET-MAD (75 atoms): 1,127 s on 16 vCPUs (Intel Xeon).", "rev-vdW-DF2 search for a saddle and its ends in our DFT code, with the learned potential PET-MAD choosing the steps, 2 runs (75 atoms): 277 to 444 s each on 16 vCPUs (AMD EPYC).", "rev-vdW-DF2 relaxation of a slab in our DFT code (64 atoms): 18 s on 16 vCPUs (AMD EPYC).", "rev-vdW-DF2 single point on a slab in our DFT code, with a search for lower electronic states, 3 runs (64 to 75 atoms): 18 to 173 s each on 16 vCPUs (AMD EPYC).", "r²SCAN+rVV10 single point on a slab in our DFT code, with a search for lower electronic states, 2 runs (64 to 75 atoms): 67 to 166 s each on 16 vCPUs (AMD EPYC, Intel Xeon).", "optB88-vdW single point on a slab in our DFT code, with a search for lower electronic states, 2 runs (64 to 75 atoms): 24 to 90 s each on 16 vCPUs (AMD EPYC, Intel Xeon).", "RPBE single point on a slab in our DFT code, with a search for lower electronic states, 2 runs (64 to 75 atoms): 18 to 35 s each on 16 vCPUs (AMD EPYC).", "searches for saddles and their ends with a learned potential, and not DFT (75 atoms): 19 s on one shared H100.", "rev-vdW-DF2 force constants of an adsorbate by finite differences in our DFT code, 2 runs (75 atoms): 372 to 958 s each on 16 vCPUs (AMD EPYC, Intel Xeon)."]}